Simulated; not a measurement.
{"material": "amorphous SiO₂/largely crystalline HfO₂ with an oxide layer of 75% Na and 25% Tb", "family": "dipole layers between amorphous silica and largely crystalline hafnia", "design": {"dopant": "Na", "codopant": "Tb", "share": 25}, "added_cations_1e14_per_cm2": {"Na": 5.44, "Tb": 1.81}, "method": "Learned potentials made this structure. NEP89 quenched the two films, and PET-MAD relaxed them, and then, with every mass set to 25 u, melted the middle of the stack at 5000 K, held it at 3200 K for 4.5 ps, cooled it to 1400 K in 9 ps and then to 100 K, and relaxed it. r²SCAN in our DFT code at 500 eV (PAW, Γ point, dipole correction) then relaxed it for up to 12 steps, towards 0.12 eV/Å. Atoms tagged 0 stayed where the potentials put them, and those tagged 2 moved as one body. The undoped stacks' and crystalline oxides' values were calculated beforehand in our DFT code, with the same PAW files. A threshold shift is the vacuum step of a blank, which is the same stack with a layer of HfO₂, less this stack's. The learned potential is poor for open 4f shells, so it melted Y in place of Tb, and only the DFT relaxation tells the two apart. There Tb is trivalent, with its 4f electrons held in the core, so their levels are left out of the gap.", "check_against_measurements": "This method missed its check: for six elements, differences between mean shifts were 0.32 V off, where 0.25 was allowed and predicting no change gives 0.44. That supports a large change's direction, and not its size. The other quantities are unchecked. No measured shift was compared for Na. No measured shift was compared for Tb.", "limits": "There is no silicon channel, gate metal or fixed charge, and the layer was put at the interface by hand. The potentials have no explicit long-range electrostatics. PET-MAD's energies favour large dipoles more than r²SCAN's do, so it probably exaggerates differences between layers. The slab's free faces can set its gap. The melt's height is fixed by an assumed volume for each oxide, which the added thickness mostly repeats.", "note": "This is one small glass. Its step scatters from glass to glass by 0.6 to 1.2 V, depending on the layer, so only the mean of many is a prediction. A state's shares are as our DFT code divides it among the atoms, and another division would give other shares.", "caution": "Some of these results are doubtful; see the notes after them.", "zero_of_the_shifts": "The blank only adds HfO₂ to HfO₂, which should shift nothing, yet its vacuum step lies 0.26 ± 0.05 V from that of the stack with no layer, for an unknown cause. So the zero of these shifts is unsure by about that much, and those from the blank were mostly more negative than the measured ones.", "threshold_shift_of_all_cells_V": {"mean": -1.317, "standard_error": 0.083, "cells": 126, "mean_from_the_stack_with_no_layer": -1.059}, "r2SCAN": {"vacuum_step_hafnia_less_silica_eV": 1.524, "slab_gap_eV": 2.435, "highest_filled_state_shares": {"O": 0.93, "Si": 0.0, "Hf": 0.05, "Na": 0.01, "Tb": 0.01}, "lowest_empty_state_shares": {"O": 0.65, "Si": 0.28, "Hf": 0.0, "Na": 0.08, "Tb": 0.0}, "threshold_shift_V": -3.379, "largest_force_left_eV_per_angstrom": 0.365, "dopants": {"Na": {"effective_coordination_number": 3.69, "oxygen_bond_angstrom": 2.326, "share_of_its_oxygens_on_Si": 0.68, "share_of_its_oxygens_on_Hf": 0.41}, "Tb": {"effective_coordination_number": 4.94, "oxygen_bond_angstrom": 2.223, "share_of_its_oxygens_on_Si": 0.4, "share_of_its_oxygens_on_Hf": 0.6}}, "Si_O_Si_bridges": 43, "oxygens_on_one_Si": 10, "O_O_bonds": 0}, "structure_from_the_learned_potentials": {"cell_angstrom": [10.5, 10.5, 28.0], "elements": "O O O O O O O O O O Si O O Si O Si O Si Si Si O O Si O Si Si O O O O O O O O O Si Si Si Si O O O O Si Si Si Si O O O O O O Si O Si Si Si O Si Si O O O Si O O O O O O O Hf O O Hf O O O Hf Hf O Hf O Hf Hf Hf Hf O Hf O O Hf O O O Hf Hf Hf O O O O O O O O O O O O Hf Hf O Hf Hf O O O Hf O O Hf O O O O O Hf O O O O O O Hf O O Hf O O O O Hf Na Na O Na O O Na Tb O Na O O Na Tb", "tags": "00000010100110011001011100111000000101111111001101010010101110101011111111121122221111221121212211222221111222121122121111112121212212212211222211111111111111", "positions_angstrom": [[5.554, 1.892, 6.025], [6.562, 4.452, 5.517], [10.26, 9.547, 7.462], [0.335, 1.472, 8.581], [4.855, 10.169, 7.39], [3.696, 0.195, 5.049], [9.015, 5.032, 11.354], [0.95, 10.071, 5.136], [3.342, 3.672, 12.243], [6.982, 8.707, 7.49], [5.445, 3.518, 6.319], [4.088, 6.421, 13.431], [2.949, 9.143, 9.542], [2.313, 3.588, 5.953], [0.058, 5.784, 7.728], [3.401, 7.545, 9.398], [1.74, 5.795, 12.54], [0.138, 5.9, 6.114], [1.889, 1.726, 8.185], [6.987, 6.525, 15.756], [4.656, 7.613, 8.295], [2.362, 6.437, 8.727], [2.973, 6.886, 12.423], [0.541, 4.405, 9.797], [2.177, 0.62, 5.509], [10.296, 10.442, 8.791], [6.962, 6.225, 12.624], [1.792, 0.01, 11.499], [9.306, 2.458, 10.804], [8.821, 9.131, 5.432], [3.919, 3.954, 5.861], [5.776, 3.847, 7.909], [0.394, 7.495, 5.764], [2.238, 0.575, 7.117], [6.264, 9.827, 5.249], [6.012, 0.014, 11.018], [7.304, 8.705, 5.877], [2.989, 0.026, 10.442], [0.882, 5.895, 9.161], [10.464, 8.579, 12.347], [8.717, 0.624, 8.996], [6.743, 5.526, 10.071], [7.675, 5.118, 15.318], [1.997, 4.156, 12.895], [7.601, 5.665, 5.959], [6.919, 4.729, 8.713], [8.131, 1.918, 9.803], [6.558, 10.054, 12.4], [7.612, 5.646, 7.582], [3.632, 6.999, 10.891], [9.173, 5.46, 5.513], [0.914, 10.486, 13.939], [2.057, 3.175, 7.5], [10.387, 9.056, 5.92], [10.393, 9.458, 10.01], [5.102, 0.3, 5.905], [7.767, 6.118, 11.31], [5.566, 8.991, 8.255], [0.573, 3.468, 12.296], [1.294, 9.524, 12.741], [10.089, 3.866, 11.094], [7.103, 7.134, 5.422], [5.49, 7.127, 15.583], [1.957, 2.213, 5.086], [9.972, 8.135, 10.877], [1.336, 4.87, 5.603], [5.962, 9.461, 9.744], [8.471, 7.547, 10.808], [1.758, 3.825, 14.477], [0.385, 6.984, 10.201], [2.782, 1.39, 9.477], [7.904, 3.358, 8.956], [4.853, 2.973, 17.138], [2.955, 4.312, 17.19], [8.608, 4.447, 18.877], [1.496, 7.177, 21.419], [6.939, 6.464, 17.434], [0.359, 1.492, 16.94], [8.496, 5.811, 22.895], [10.246, 4.512, 22.523], [4.999, 1.928, 21.422], [4.999, 5.808, 22.891], [10.273, 5.543, 18.821], [8.806, 2.348, 15.143], [1.531, 3.011, 17.727], [8.618, 8.026, 17.525], [6.744, 9.76, 22.521], [6.749, 4.515, 22.522], [8.13, 7.666, 15.545], [6.532, 0.511, 18.651], [6.745, 8.288, 21.129], [1.738, 7.334, 15.564], [1.495, 1.926, 21.423], [10.404, 4.128, 17.05], [1.495, 8.617, 22.944], [8.494, 0.559, 22.898], [5.05, 8.166, 17.71], [10.398, 0.443, 18.655], [10.244, 9.762, 22.522], [3.247, 3.037, 21.137], [10.246, 3.038, 21.135], [8.493, 8.617, 22.941], [5.0, 3.368, 22.948], [2.475, 8.404, 12.789], [1.54, 9.713, 18.87], [4.969, 9.655, 19.105], [4.872, 3.984, 15.486], [4.993, 0.558, 22.894], [10.246, 8.288, 21.132], [3.246, 8.289, 21.132], [6.942, 9.192, 17.68], [8.496, 7.176, 21.416], [3.215, 5.501, 18.891], [10.267, 6.812, 17.272], [4.995, 7.176, 21.417], [3.247, 4.512, 22.524], [1.46, 1.725, 19.318], [1.497, 5.807, 22.892], [3.424, 6.827, 17.408], [6.722, 5.158, 18.942], [1.543, 6.945, 19.204], [3.397, 9.288, 17.208], [1.618, 8.07, 17.372], [5.057, 6.879, 19.307], [8.497, 3.369, 22.948], [8.485, 1.145, 19.043], [10.244, 5.759, 20.936], [3.142, 1.73, 17.295], [8.496, 1.925, 21.423], [1.446, 4.387, 19.228], [1.496, 3.366, 22.951], [3.239, 0.51, 20.937], [6.807, 3.562, 17.548], [3.246, 5.761, 20.937], [10.242, 0.51, 20.938], [3.278, 0.272, 18.732], [4.996, 8.616, 22.945], [6.743, 0.51, 20.937], [8.48, 3.715, 16.502], [5.95, 1.209, 16.876], [1.493, 0.557, 22.896], [6.748, 5.76, 20.934], [6.749, 3.039, 21.134], [3.245, 9.763, 22.522], [5.836, 8.032, 13.316], [9.879, 3.525, 7.902], [6.704, 1.469, 10.453], [5.537, 4.618, 13.411], [10.012, 9.405, 17.418], [4.398, 0.418, 11.108], [4.419, 2.765, 10.655], [0.385, 1.916, 14.755], [4.964, 1.694, 19.299], [10.22, 6.972, 14.658], [4.877, 4.324, 18.856], [8.628, 7.065, 19.327], [6.991, 0.738, 14.832], [3.366, 5.74, 15.433]]}, "structure_after_r2SCAN": {"cell_angstrom": [10.5, 10.5, 28.0], "elements": "O O O O O O O O O O Si O O Si O Si O Si Si Si O O Si O Si Si O O O O O O O O O Si Si Si Si O O O O Si Si Si Si O O O O O O Si O Si Si Si O Si Si O O O Si O O O O O O O Hf O O Hf O O O Hf Hf O Hf O Hf Hf Hf Hf O Hf O O Hf O O O Hf Hf Hf O O O O O O O O O O O O Hf Hf O Hf Hf O O O Hf O O Hf O O O O O Hf O O O O O O Hf O O Hf O O O O Hf Na Na O Na O O Na Tb O Na O O Na Tb", "tags": "00000010100110011001011100111000000101111111001101010010101110101011111111121122221111221121212211222221111222121122121111112121212212212211222211111111111111", "positions_angstrom": [[5.554, 1.892, 6.025], [6.562, 4.452, 5.517], [10.26, 9.547, 7.462], [0.335, 1.472, 8.581], [4.855, 10.169, 7.39], [3.696, 0.195, 5.049], [9.15, 5.021, 11.204], [0.95, 10.071, 5.136], [3.567, 3.839, 12.161], [6.982, 8.707, 7.49], [5.445, 3.518, 6.319], [4.457, 6.709, 13.439], [2.991, 9.178, 9.542], [2.313, 3.588, 5.953], [0.058, 5.784, 7.728], [3.423, 7.573, 9.424], [2.021, 5.907, 12.753], [0.138, 5.9, 6.114], [1.889, 1.726, 8.185], [8.139, 7.215, 15.873], [4.656, 7.613, 8.295], [2.389, 6.486, 8.71], [3.206, 7.016, 12.525], [0.667, 4.402, 9.725], [2.177, 0.62, 5.509], [10.296, 10.442, 8.791], [7.144, 6.07, 12.62], [1.854, 0.076, 11.509], [9.436, 2.483, 10.758], [8.821, 9.131, 5.432], [3.919, 3.954, 5.861], [5.776, 3.847, 7.909], [0.394, 7.495, 5.764], [2.238, 0.575, 7.117], [6.264, 9.827, 5.249], [6.094, 0.045, 10.969], [7.304, 8.705, 5.877], [3.044, 0.057, 10.452], [0.926, 5.921, 9.155], [10.584, 8.66, 12.35], [8.729, 0.64, 8.996], [6.813, 5.558, 10.049], [9.072, 5.897, 15.647], [2.238, 4.241, 12.909], [7.601, 5.665, 5.959], [6.919, 4.729, 8.713], [8.196, 1.956, 9.818], [6.774, 10.046, 12.246], [7.612, 5.646, 7.582], [3.699, 7.048, 10.909], [9.173, 5.46, 5.513], [1.107, 10.537, 14.026], [2.057, 3.175, 7.5], [10.387, 9.056, 5.92], [10.438, 9.453, 9.989], [5.102, 0.3, 5.905], [7.9, 6.074, 11.282], [5.566, 8.991, 8.255], [0.813, 3.635, 12.216], [1.4, 9.601, 12.788], [10.256, 3.881, 11.063], [7.103, 7.134, 5.422], [6.682, 7.502, 15.313], [1.957, 2.213, 5.086], [10.058, 8.158, 10.921], [1.336, 4.87, 5.603], [5.99, 9.498, 9.699], [8.563, 7.546, 10.848], [2.087, 3.731, 14.431], [0.46, 6.99, 10.231], [2.81, 1.397, 9.455], [7.927, 3.371, 8.94], [5.922, 3.742, 17.334], [4.031, 5.123, 17.367], [9.706, 5.212, 18.981], [2.577, 7.915, 21.648], [7.832, 7.352, 17.539], [1.293, 2.374, 17.279], [9.577, 6.549, 23.124], [11.327, 5.25, 22.753], [6.079, 2.666, 21.651], [6.079, 6.546, 23.12], [11.372, 6.361, 19.014], [9.643, 2.844, 15.59], [2.598, 3.815, 17.922], [9.636, 8.835, 17.698], [7.825, 10.498, 22.75], [7.83, 5.253, 22.751], [9.186, 8.464, 15.738], [7.6, 1.32, 18.971], [7.826, 9.026, 21.358], [2.892, 7.976, 15.8], [2.576, 2.664, 21.652], [11.548, 5.077, 17.234], [2.576, 9.355, 23.173], [9.575, 1.297, 23.127], [6.18, 9.013, 18.102], [11.388, 1.259, 18.943], [11.325, 10.5, 22.751], [4.328, 3.775, 21.366], [11.327, 3.776, 21.365], [9.574, 9.355, 23.17], [6.08, 4.106, 23.177], [2.596, 8.501, 12.816], [2.512, 10.48, 18.846], [6.016, 10.445, 19.459], [5.773, 4.523, 15.569], [6.074, 1.296, 23.123], [11.327, 9.026, 21.361], [4.327, 9.027, 21.361], [7.948, 10.041, 17.892], [9.576, 7.914, 21.646], [4.326, 6.239, 19.123], [11.4, 7.818, 17.58], [6.076, 7.914, 21.646], [4.328, 5.25, 22.753], [2.567, 2.472, 19.535], [2.578, 6.545, 23.121], [4.662, 7.603, 17.632], [7.822, 6.014, 19.113], [2.705, 7.691, 19.412], [4.57, 10.094, 17.444], [2.905, 8.76, 17.575], [6.181, 7.632, 19.579], [9.578, 4.107, 23.177], [9.51, 2.083, 19.381], [11.324, 6.497, 21.165], [4.194, 2.509, 17.524], [9.577, 2.663, 21.652], [2.527, 5.152, 19.435], [2.576, 4.104, 23.18], [4.319, 1.248, 21.166], [7.829, 4.526, 17.628], [4.327, 6.499, 21.166], [11.323, 1.248, 21.167], [4.299, 1.075, 18.966], [6.076, 9.354, 23.174], [7.824, 1.248, 21.166], [9.624, 4.367, 16.831], [7.022, 2.019, 17.202], [2.574, 1.295, 23.125], [7.829, 6.498, 21.163], [7.83, 3.777, 21.363], [4.325, 10.501, 22.751], [6.404, 8.074, 13.171], [9.914, 3.534, 7.945], [6.747, 1.53, 10.428], [5.597, 4.624, 13.326], [10.607, 10.516, 17.614], [4.476, 0.442, 11.082], [4.528, 2.756, 10.63], [1.02, 1.976, 15.146], [6.007, 2.472, 19.534], [11.344, 7.11, 15.287], [5.983, 5.112, 19.073], [9.585, 7.776, 19.492], [8.155, 0.968, 15.649], [4.662, 6.513, 15.621]]}, "notes_on_the_results": {"known_limit": "Where our DFT code holds a lanthanide's 4f shell in the core, it uses pslibrary's PAW files with an added f projector. That projector was set by agreement with VASP, so a repeat in VASP isn't wholly independent. "}, "run_times": ["melt and quench of 2 cells with the learned potential PET-MAD, 64 runs (158 atoms): 2,491 to 6,196 s each on 4 vCPUs (AMD EPYC, Intel Xeon).", "r²SCAN relaxation in our DFT code, 127 runs (158 atoms): 100 to 1,220 s each on 16 vCPUs (AMD EPYC, Intel Xeon).", "HSE06 single point in our DFT code, 4 runs (158 atoms): 748 to 918 s each on 16 vCPUs (Intel Xeon)."]}